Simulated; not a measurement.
{"formula": "La3Mg2Al", "space_group": "P4/mmm", "property": "relaxed structure and formation energy", "method": {"name": "r²SCAN", "program": "dft", "known_error": "On alloys and other crystals with few anions or none in our tests, it missed measured formation enthalpies by 0.05 eV per atom and volumes by 1.5% on average. Its competing phases and elements may have used any of our builds. Put on one zero, their energies agreed within 0.13 meV per atom in nine of ten, but about one magnetic run in fifty ended in another state."}, "notes": ["A learned potential took the relaxation's first steps, and DFT finished it. No distortion of lower symmetry was looked for, except any that an order of spins or orbitals brings, so the crystal may be unstable against one.", "The hull is built from a list of measured and predicted phases of these elements, in the same method. Most of those were relaxed by a learned potential and then loosely by DFT, which in a few left the potential's cell as it was.", "The states at the Fermi level are averaged over about 0.1 eV.", "A label such as La1 counts that element's sites, in the structure's order.", "The formation energy is relative to double hcp La, hcp Mg and fcc Al."], "caution": "Some of these results are doubtful; see the notes after them.", "values": {"formation_energy_eV_per_atom": -0.21, "energy_above_hull_meV_per_atom": 29, "cohesive_energy_eV_per_atom": 3.34, "band_gap_eV": 0.0, "states_at_fermi_level_per_eV_per_atom": 0.82, "unenhanced_sommerfeld_coefficient_mJ_per_K2_per_mol_of_atoms": 1.94, "density_g_per_cm3": 4.5, "volume_Å3_per_atom": 30.28, "magnetic_order": "antiferromagnetic", "kind_of_order_is_decided_in_this_method": false, "net_moment_μB_per_formula_unit": 0.0, "dimensions_of_bonding": 3, "is_polar": false, "nearest_neighbours_Å": {"La–Al": 3.3, "La–Mg": 3.43}, "neighbours": {"La1": "8 Mg at 3.43 Å and 4 La at 3.88 Å", "La2": "4 Al at 3.30 Å, 4 Mg at 3.49 Å and 5 La (1 at 3.66 and 4 at 3.88 Å)", "Mg": "8 La (4 at 3.43 and 4 at 3.49 Å)", "Al": "8 La at 3.30 Å [cube]"}, "shortest_distances_of_other_pairs_Å": {"Mg–Mg": 3.88, "Al–Al": 3.88, "Mg–Al": 3.98}, "lowest_mixture_of_other_formulas": [{"formula": "LaMg2", "space_group": "Fd-3m", "share_of_atoms": 0.5, "formation_energy_eV_per_atom": -0.15, "structure_is_from": "the Materials Project"}, {"formula": "La3Al", "space_group": "P6_3/mmc", "share_of_atoms": 0.333, "formation_energy_eV_per_atom": -0.259, "structure_is_from": "the Materials Project"}, {"formula": "LaAl", "space_group": "Cmcm", "share_of_atoms": 0.167, "formation_energy_eV_per_atom": -0.466, "structure_is_from": "the Materials Project"}], "energy_above_that_mixture_meV_per_atom": 29}, "structure": {"cell": {"a": 3.876, "c": 12.092}, "sites": [["La", "1a", 0, 0, 0], ["La", "2g", 0, 0, 0.3486], ["Mg", "2h", 0.5, 0.5, 0.1705], ["Al", "1d", 0.5, 0.5, 0.5]], "relaxed_in": "r²SCAN", "before_relaxation": {"source": "a calculated one from the Alexandria database", "space_group": "P4/mmm", "cell": {"a": 3.874, "c": 11.925}, "sites": [["La", "1a", 0, 0, 0], ["La", "2g", 0, 0, 0.3475], ["Mg", "2h", 0.5, 0.5, 0.17], ["Al", "1d", 0.5, 0.5, 0.5]]}}, "notes_on_the_results": {"notes": ["Another structure of this formula, one from Alexandria in space group P-3m1, lies 5 meV per atom below the crystal, which counts as a tie, and has nearly the same volume.", "The magnetic order is undecided, since the lowest states are too close to rank with confidence. DFT often gives a metal weak moments that the real one lacks, so this one's may not be real."]}, "run_times": {"relaxation_and_ground_state": ["The learned potential PET-MAD, first guess at the structure, which DFT may not use (6 atoms): 13 s on 4 vCPUs (Intel Xeon).", "r²SCAN single point, 11 runs: from 7 s (6 atoms, 243 k-points, light settings) to 27 s (6 atoms, 486 k-points, spin-polarised) on 4 vCPUs (AMD EPYC), summing to 2.8 min.", "r²SCAN single point, 4 runs (spin-polarised): from 14 s (12 atoms, 128 k-points, light settings) to 17 s (12 atoms, 242 k-points) on 16 vCPUs, summing to 62 s.", "r²SCAN relaxation (6 atoms, 196 k-points, spin-polarised, 5 steps): 9 s on 16 vCPUs (AMD EPYC).", "r²SCAN single point with band energies (12 atoms, 242 k-points, bands at 77 k-points, spin-polarised): 31 s on 16 vCPUs (AMD EPYC).", "Together these used 39 vCPU-minutes."]}}